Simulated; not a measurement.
{"formula": "CuZnF4", "space_group": "Cmmm", "property": "effective masses", "method": {"name": "r²SCAN without spin–orbit coupling or phonons, as the bare bands' conductivity masses, averaged over each edge's carriers at 300 K", "program": "The DFT code and BoltzTraP2 26.3.1"}, "notes": ["A carrier's mass is the harmonic mean over directions.", "The distance to the next band is the least at one k-point, among the states within 0.1 eV of the edge.", "The masses are averaged over magnetic domains.", "The moments are held in their order, which a real crystal may have lost at 300 K. Another order, even of nearly the same energy, can halve or double a heavy mass.", "Values are capped at 50 mₑ. A heavier mass is only rough, and the interpolation's noise can make it far too light.", "The remaining notes are on the crystal's structure and ground state.", "r²SCAN can choose the wrong magnetic order, or give one to a crystal that really has none."], "caution": "Some of these results are doubtful; see the notes after them.", "structure": {"cell": {"a": 6.562, "b": 6.396, "c": 3.232}, "sites": [["Cu", "2a", 0, 0, 0], ["Zn", "2c", 0.5, 0, 0.5], ["F", "4h", 0.2019, 0, 0.5], ["F", "4i", 0, 0.2958, 0]], "relaxed_in": "r²SCAN", "starting_structure": "a calculated one from the Open Quantum Materials Database"}, "values": {"electron_mass_mₑ": 4.0, "electron_masses_by_direction_mₑ": {"along c": 2.9, "along b": 4.9, "along a": 4.9}, "electron_density_of_states_mass_mₑ": 3.9, "effective_density_of_conduction_states_at_300_K_per_cm3": 1.9e+20, "distance_to_the_next_conduction_band_of_its_spin_eV": 3.57, "hole_mass_mₑ": 5.6, "hole_masses_by_direction_mₑ": {"along c": 1.9, "along a": "over 50", "along b": "over 50"}, "hole_density_of_states_mass_mₑ": 14, "effective_density_of_valence_states_at_300_K_per_cm3": 1.3e+21, "distance_to_the_next_valence_band_of_its_spin_eV": 0.7}, "ground_state": {"method": "r²SCAN", "program": "dft", "energy_above_hull_meV_per_atom": 24, "magnetic_order": "antiferromagnetic"}, "notes_on_the_results": {"notes": ["Holes: 1.88 mₑ along c, 6000 along a and 11000 along b, with a harmonic mean of 5.64. Their density-of-states mass, with all bands and valleys, is 14.2 mₑ. At the edge's own wavevector, the next band of its spin lies 0.70 eV lower. Among the states within 0.1 eV of the edge, that vertical distance is no smaller.", "The gap of these bands, 0.70 eV, is well under HSE06's, 3.98, but HSE06 can overstate the gaps of such compounds, so either may be the nearer.", "The magnetic cell is twice as large as the crystal's primitive cell. That folds the bands, so the next band can be the same one, brought from another wavevector.", "The remaining notes are on the crystal's structure and ground state.", "Without a U, the gap in r²SCAN of a compound with moments on an open d shell can be several times too narrow."], "on_the_method": {"known_error": "We have no test on magnets or on bands as narrow as its electrons' and holes', whose masses depend strongly on the functional, and whose real carriers often hop as small polarons."}}, "run_times": {"this_property": ["r²SCAN single point with band energies, 6 runs (12 atoms, 256 k-points, spin-polarised): from 9 s (bands at 1 k-point) to 17 s (bands at 320 k-points) on 16 vCPUs (AMD EPYC), summing to 83 s.", "BoltzTraP2, band interpolation and Boltzmann transport (12 atoms, 4 bands, 616 irreducible k-points): 10 s on 4 vCPUs (AMD EPYC).", "Together these used 23 vCPU-minutes."]}}